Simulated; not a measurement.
{"formula": "MnTeSe4", "space_group": "C2/m", "property": "orbital make-up of the electronic states", "method": {"name": "r²SCAN+rVV10, with Löwdin's projections of the states", "program": "our DFT code", "known_error": "In our tests on 61 crystals, our DFT code and VASP agreed within 0.05 eV on a centre and 1 point on a share nine times in ten, but another choice of orbitals often changes a share by 10 to 60% of itself, and typically moves a centre by 0.1 eV, or by 0.3 for an early metal's d and 0.7 for a metal's p."}, "notes": ["Our DFT code projects the states on free atoms' orbitals, made orthogonal by Löwdin's method, and our own script averages over energy, so counts and shares are approximate.", "A shell's centre is the mean energy of the middle 80% of its filled states, over all its element's atoms, and its marks are the means around their 10% and 90% points. Its count includes its share of the bonds, so a formally empty shell has one too.", "Energies are from the Fermi level, and states are counted down to −12 eV, or −17 for Te 5s, Te 5p and Se 4p. A shell may have gaps between its marks, so its centre is a mean and needn't be a level. Weight in a distant band can pull a mark far out, and the centre too.", "Densities of states are of both spins, and are converged to about 5%, except beside narrow peaks and in dips. Those at the Fermi level are averaged over about 0.1 eV, so beside a steep edge they take in its tail.", "The rest of the states lies in shells that aren't named, such as most elements' outer s, or in no orbital, as between the atoms. Most metals' empty p shells aren't projected on, so their neighbours' counts and shares take in part of that weight.", "These states are calculated without spin–orbit coupling, which would split Se 4p and Te 5p.", "The remaining notes are on the crystal's structure and ground state.", "Without a U, r²SCAN+rVV10 can turn an insulating sulfide or selenide with moments into a metal, as r²SCAN did GaV₄S₈ in our tests, though most such metals had no gap in HSE06 either.", "r²SCAN+rVV10 can give a metal moments that are too large, or that the real one lacks, and can choose the wrong order."], "structure": {"cell": {"a": 13.494, "b": 3.736, "c": 6.57, "beta": 118.49}, "sites": [["Mn", "2a", 0, 0, 0], ["Te", "2d", 0, 0.5, 0.5], ["Se", "4i", 0.1319, 0, 0.8286], ["Se", "4i", 0.377, 0, 0.7373]], "relaxed_in": "r²SCAN+rVV10", "starting_structure": "a calculated one from the Alexandria database"}, "values": {"filled_shells": {"Mn 3d": {"electrons_per_atom": 5.3, "centre_eV": -3.53, "lower_mark_eV": -4.7, "upper_mark_eV": -1.9}, "Te 5s": {"electrons_per_atom": 1.9, "centre_eV": -11.84, "lower_mark_eV": -15.4, "upper_mark_eV": -3.5}, "Te 5p": {"electrons_per_atom": 3.2, "centre_eV": null, "lower_mark_eV": null, "upper_mark_eV": -2.6}, "Se 4p": {"electrons_per_atom": 4.5, "centre_eV": -2.99, "lower_mark_eV": -5.6, "upper_mark_eV": -0.9}}, "states_at_the_fermi_level_per_eV_per_atom": 0.24, "mean_states_per_eV_per_atom_in_ranges_from_the_fermi_level": {"−1.5 to 0 eV": 0.49, "−0.3 to 0 eV": 0.28, "0 to 0.3 eV": 0.22, "0 to 1.5 eV": 0.43}, "shares_at_the_fermi_level_percent": {"Se 4p": 73, "Mn 3d": 15, "Te 5s": 7, "Te 5p": 2, "the rest": 3}, "states_at_the_fermi_level_per_eV_per_atom_of_its_element": {"Mn 3d": 0.22, "Te 5s": 0.093, "Te 5p": 0.03, "Se 4p": 0.26}}, "ground_state": {"method": "r²SCAN+rVV10", "program": "our DFT code", "energy_above_hull_meV_per_atom": 50, "magnetic_order": "ferromagnetic"}, "notes_on_the_results": {"notes": ["Part of Te 5p lies far down, among the s bands, which pull its lower mark down to −11.5 eV, and can pull its centre too, which comes out at −5.32 eV, so neither is given as a value.", "Within 1.5 eV of the Fermi level the density of states, per eV and atom and averaged over about 0.1 eV, is highest (0.77) at the upper end of that range. Within 1.5 eV of the Fermi level it is lowest (0.19) at +0.95 eV."]}, "run_times": {"this_property": ["Our DFT code, r²SCAN+rVV10 single point with density of states (6 atoms, 600 k-points, 3,888-point k-mesh for the density of states, spin-polarised): 85 s on 16 vCPUs (AMD EPYC)."]}}